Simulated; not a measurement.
{"formula": "Ba2LaF8", "space_group": "I4/mmm", "property": "electric field gradients and quadrupole couplings", "method": {"name": "r²SCAN", "program": "dft", "known_error": "In our tests on 74 crystals, none a known magnet or with a U, 83 quadrupole couplings lay typically 10% from the measured ones, but small ones can be far off, and in four salts with nearly degenerate d orbitals Fe's Mössbauer splittings were mostly 1.6 to 3 times too large."}, "notes": ["The gradients are for atoms at rest. Vzz is the tensor's principal value of largest size. A coupling is the size of eQVzz/h, for the isotope's tabulated quadrupole moment Q (Stone, IAEA, INDC(NDS)-0833, 2021). A site's number counts its element's sites in the structure's order.", "The remaining notes are on the crystal's structure and ground state.", "r²SCAN can give a metal moments that are too large, or that the real one lacks, and can choose the wrong order."], "caution": "Some of these results are doubtful; see the notes after them.", "structure": {"cell": {"a": 4.148, "c": 19.766}, "sites": [["Ba", "4e", 0, 0, 0.3337], ["La", "2a", 0, 0, 0], ["F", "4d", 0, 0.5, 0.25], ["F", "4e", 0, 0, 0.1555], ["F", "8g", 0, 0.5, 0.0654]], "relaxed_in": "r²SCAN", "starting_structure": "a calculated one from the Alexandria database"}, "values": {"sites": {"Ba": {"Vzz_1e21_V_per_m2": 2.66, "asymmetry": 0.55, "isotope": "137Ba", "quadrupole_coupling_size_MHz": 15.2, "highest_NQR_line_MHz": 7.95}, "La": {"Vzz_1e21_V_per_m2": 4.77, "asymmetry": 0.32, "Vzz_axis": "at 65° to its shortest bond (to F)", "isotope": "139La", "quadrupole_coupling_size_MHz": 23.8, "highest_NQR_line_MHz": 5.04}, "F1": {"Vzz_1e21_V_per_m2": 8.11, "asymmetry": 0.13}, "F2": {"Vzz_1e21_V_per_m2": 15.8, "asymmetry": 0.03}, "F3": {"Vzz_1e21_V_per_m2": 1.32, "asymmetry": 0.3}}}, "ground_state": {"method": "r²SCAN", "program": "dft", "energy_above_hull_meV_per_atom": 54, "magnetic_order": "ferromagnetic"}, "notes_on_the_results": {"notes": ["At Ba, F1, F2 and F3, a coarser mesh of k-points may change the gradient by up to a quarter, or by 0.04 × 10²¹ V/m² where it is small.", "The gradients are those of the magnetic state, whose order, uneven filling of the orbitals or slight distortion can give a site a gradient or an asymmetry that the structure's symmetry forbids. Where it makes a site's atoms differ, the largest is given. Vzz runs from +1.13 to +1.32 at F3. An NQR line leaves out the hyperfine field of that order, which would split it.", "The remaining notes are on the crystal's structure and ground state.", "A distortion to a lower symmetry strains the crystal by up to 2.1% and shifts atoms by up to 0.09 Å, which is averaged out in the structure that is given.", "The ground state's Fermi level lies about 0.2 eV below a gap of about 6.1 eV, with 1 hole between them for every 11 atoms. The crystal's carriers and moments are those of holes in its anions' p bands. A functional without exact exchange spreads such holes too far, and so can a hybrid on the same symmetric structure. A real crystal would probably trap them, on single anions or in bonds between two, and not be a magnetic metal."]}, "run_times": {"this_property": ["r²SCAN single point with electric field gradients, 2 runs (22 atoms, spin-polarised): 70 s (288 k-points) and 1.9 min (600 k-points) on 16 vCPUs (AMD EPYC)."]}}